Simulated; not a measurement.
{"material": "amorphous Hf₈₆Mg₁₄ oxide", "family": "amorphous high-κ oxides", "design": {"base": "Hf", "second": "Mg", "second_percent": 14, "third": null, "third_percent": 0, "fourth": null, "fourth_percent": 0, "nitrogen": 0}, "nominal_atomic_percent": {"Hf": 30.07, "Mg": 4.9, "O": 65.03}, "method": "One cell of this glass, which learned potentials quenched from the melt and DFT then relaxed. One cell's values scatter about the glass's. Springs kept the hot anions from pairing. So fast a quench leaves more disorder than a real glass has, and the composition may really crystallise or unmix. VASP then calculated the cells in r²SCAN+rVV10 at one k-point, without spin. A cell counts as relaxed if no force is over 0.15 eV/Å. A learned potential proposes how the ions follow a strain or a field, and directions in which it slides are pinned. That can leave one cell's modulus a fifth too high. The moduli are Voigt's averages, an upper bound. Neighbours are counted within 1.32 times the cation's usual distance to its three nearest anions, and their means are over the cations. The mean bond length averages each kind of bond's median. The formation energy is from the elements' crystals and molecules, whose runs had their own cutoff and k-meshes, with no correction. The electrons' responses are plain r²SCAN's. The spectrum is of independent electrons on a finer mesh, with the empty bands raised by HSE06's shift. Tauc's line is fitted where α is 30,000 to 200,000 per cm, and no gap is given where it ends well below the cells' lowest transitions. The index is at 633 nm, from ε∞ in a finite field, with that spectrum's dispersion.", "check_against_measurements": {"summary": "Against measurements on dense films and bulk glasses of oxides and oxynitrides, this method's mean error, and its root-mean-square error in a change, were: density 1% low and 5% (45 cases); Young's modulus 18% low and 21% (29 cases); index 1% high and 3% (34 cases); dielectric constant κ 3% low and 37% (76 cases); Tauc gap 13% low and 23% (31 cases, and 1 with no value). Over amorphous materials of all sorts, they were 1% high and 2% for 50 bond lengths, and 1% high and 13% for 53 coordination numbers. No formation energy or thermal conductivity was compared.", "properties": {"density": {"bar": "met", "least_change_taken_as_resolved": "12%"}, "Young's modulus": {"bar": "missed, with an error in a change of 21% (23% among films), against a bar of 11% and 64% for predicting no change", "least_change_taken_as_resolved": "26%"}, "refractive index": {"bar": "missed, with an error in a change of 4.1% among films, against a bar of 3.5% and 19% for predicting no change", "least_change_taken_as_resolved": "7%"}, "dielectric constant κ": {"bar": "missed, with an error in a change of 37% (45% among films), against a bar of 15% and 90% for predicting no change", "least_change_taken_as_resolved": "57%"}, "Tauc gap": {"bar": "missed, with an error in a change of 23%, against a bar of 9% and 39% for predicting no change", "least_change_taken_as_resolved": "26%"}, "mean bond length": {"bar": "missed, with an error in a change of 2.7% among films, against a bar of 2% and 22% for predicting no change", "least_change_taken_as_resolved": "4%"}, "mean coordination number": {"bar": "missed, with an error in a change of 13% (15% among films), against a bar of 10% and 69% for predicting no change", "least_change_taken_as_resolved": "17%"}}}, "atoms_in_the_cell": {"Hf": 30, "Mg": 5, "O": 65}, "density_g_per_cm3": 8.976, "youngs_modulus_gpa": 143.265, "mean_coordination": 6.057, "mean_bond_length_angstrom": 2.089, "formation_energy_ev_per_atom": -3.641, "static_dielectric_constant": 19.782, "refractive_index": 2.071, "tauc_gap_ev": 5.432, "bulk_modulus_gpa": 140.896, "shear_modulus_gpa": 53.838, "electronic_dielectric_constant": 4.166, "hse06_gap_between_levels_at_gamma_ev": 5.402, "failures": [], "structure_from_the_learned_potential": {"cubic_cell_side_angstrom": 10.675, "positions_angstrom": {"Hf": [[9.34, 0.634, 3.354], [5.294, 8.097, 6.436], [4.654, 2.507, 7.654], [4.963, 5.168, 4.709], [4.663, 10.278, 8.958], [10.576, 7.601, 3.456], [1.068, 0.038, 9.009], [6.787, 0.193, 5.635], [5.495, 6.29, 0.912], [10.473, 4.689, 5.502], [2.246, 3.752, 10.405], [7.03, 10.037, 1.13], [2.926, 0.488, 1.182], [8.547, 4.587, 2.861], [2.372, 3.467, 3.429], [7.013, 7.896, 3.524], [6.167, 5.764, 8.415], [3.622, 7.928, 2.964], [2.898, 7.556, 9.701], [9.523, 2.52, 0.801], [8.227, 9.137, 8.719], [5.995, 2.333, 3.073], [2.163, 8.644, 6.393], [9.03, 6.371, 0.056], [1.278, 1.48, 6.083], [7.397, 3.441, 5.928], [10.324, 9.338, 0.619], [9.901, 3.334, 8.465], [2.762, 4.967, 7.052], [6.324, 2.823, 10.531]], "Mg": [[8.191, 6.572, 6.1], [1.533, 6.19, 1.375], [9.976, 9.423, 5.94], [3.558, 0.328, 4.208], [0.145, 6.416, 8.205]], "O": [[4.362, 3.539, 3.423], [2.882, 5.015, 4.995], [3.32, 2.24, 0.391], [2.487, 10.574, 5.705], [8.908, 0.551, 1.191], [0.951, 3.063, 4.832], [4.735, 6.61, 9.675], [1.969, 4.318, 1.694], [7.712, 6.291, 2.205], [10.511, 7.298, 1.262], [9.716, 10.326, 9.486], [9.539, 4.617, 1.074], [3.506, 9.852, 2.671], [6.914, 7.634, 7.678], [5.37, 4.319, 0.837], [2.029, 6.837, 7.631], [1.851, 5.81, 10.095], [8.79, 7.889, 4.486], [0.687, 9.571, 7.419], [5.046, 6.418, 3.028], [2.995, 2.591, 6.439], [6.66, 4.071, 3.954], [10.414, 9.566, 2.656], [9.906, 2.5, 2.77], [10.102, 6.403, 6.408], [10.478, 5.502, 3.542], [3.721, 9.664, 10.603], [8.339, 2.686, 9.765], [9.726, 5.135, 9.243], [1.251, 8.732, 10.002], [5.307, 1.03, 4.392], [3.34, 3.874, 8.655], [4.618, 6.104, 6.941], [6.592, 9.825, 9.753], [6.588, 1.786, 6.87], [9.458, 7.611, 9.092], [5.863, 3.824, 8.841], [6.403, 6.669, 5.146], [0.845, 4.393, 7.376], [7.56, 5.005, 7.202], [3.483, 7.112, 1.054], [5.481, 10.103, 7.045], [6.006, 9.107, 4.819], [0.739, 8.366, 5.082], [3.742, 8.605, 7.99], [2.534, 1.537, 3.0], [8.403, 8.622, 0.489], [10.379, 0.482, 5.046], [7.68, 9.976, 3.134], [5.958, 8.419, 1.767], [8.603, 4.827, 4.888], [3.654, 7.972, 5.106], [5.333, 1.476, 9.321], [7.108, 6.104, 10.237], [9.355, 3.136, 6.547], [7.576, 3.05, 1.686], [1.846, 7.198, 3.029], [5.315, 3.804, 6.173], [5.89, 1.159, 1.33], [2.955, 0.651, 8.483], [0.406, 1.62, 7.881], [7.761, 1.703, 4.389], [1.076, 0.317, 0.499], [8.283, 9.874, 6.804], [0.443, 2.875, 10.18]]}}, "structure_relaxed_by_dft": {"cubic_cell_side_angstrom": 10.643, "positions_angstrom": {"Hf": [[9.317, 0.626, 3.344], [5.277, 8.073, 6.419], [4.642, 2.484, 7.624], [4.937, 5.16, 4.702], [4.655, 10.241, 8.926], [10.549, 7.574, 3.44], [1.069, 0.072, 8.993], [6.772, 0.192, 5.599], [5.472, 6.269, 0.905], [10.447, 4.68, 5.492], [2.251, 3.752, 10.373], [7.002, 10.006, 1.135], [2.919, 0.488, 1.198], [8.53, 4.555, 2.852], [2.342, 3.477, 3.432], [6.994, 7.862, 3.518], [6.147, 5.737, 8.389], [3.629, 7.9, 2.963], [2.886, 7.54, 9.662], [9.509, 2.498, 0.785], [8.196, 9.119, 8.695], [5.957, 2.351, 3.045], [2.156, 8.612, 6.378], [8.996, 6.344, 0.071], [1.279, 1.459, 6.065], [7.375, 3.425, 5.893], [10.288, 9.302, 0.601], [9.858, 3.326, 8.43], [2.753, 4.937, 7.031], [6.307, 2.8, 10.49]], "Mg": [[8.169, 6.546, 6.084], [1.536, 6.177, 1.366], [9.953, 9.374, 5.926], [3.557, 0.331, 4.194], [0.147, 6.392, 8.2]], "O": [[4.329, 3.541, 3.424], [2.845, 5.01, 4.972], [3.305, 2.22, 0.373], [2.506, 10.536, 5.692], [8.858, 0.541, 1.19], [0.932, 3.043, 4.827], [4.718, 6.593, 9.638], [1.977, 4.31, 1.683], [7.709, 6.271, 2.193], [10.48, 7.27, 1.257], [9.686, 10.314, 9.453], [9.517, 4.586, 1.063], [3.508, 9.82, 2.667], [6.893, 7.609, 7.664], [5.339, 4.29, 0.846], [2.026, 6.823, 7.62], [1.826, 5.8, 10.058], [8.767, 7.854, 4.48], [0.695, 9.57, 7.397], [5.05, 6.394, 3.018], [2.972, 2.625, 6.416], [6.634, 4.077, 3.934], [10.377, 9.53, 2.644], [9.884, 2.495, 2.757], [10.079, 6.399, 6.398], [10.468, 5.473, 3.528], [3.685, 9.638, 10.563], [8.31, 2.671, 9.735], [9.677, 5.124, 9.218], [1.24, 8.716, 9.962], [5.295, 1.051, 4.379], [3.343, 3.864, 8.633], [4.601, 6.072, 6.92], [6.568, 9.809, 9.733], [6.585, 1.774, 6.849], [9.435, 7.606, 9.083], [5.849, 3.8, 8.81], [6.386, 6.649, 5.14], [0.833, 4.39, 7.372], [7.547, 4.981, 7.18], [3.47, 7.088, 1.048], [5.469, 10.08, 7.017], [5.96, 9.078, 4.791], [0.748, 8.34, 5.059], [3.742, 8.576, 7.958], [2.521, 1.54, 3.002], [8.364, 8.59, 0.491], [10.354, 0.468, 5.03], [7.651, 9.943, 3.15], [5.93, 8.382, 1.762], [8.578, 4.821, 4.867], [3.639, 7.909, 5.095], [5.324, 1.464, 9.289], [7.078, 6.067, 10.21], [9.329, 3.13, 6.512], [7.551, 3.029, 1.678], [1.846, 7.184, 3.014], [5.301, 3.79, 6.151], [5.843, 1.142, 1.331], [2.965, 0.674, 8.42], [0.403, 1.63, 7.853], [7.745, 1.707, 4.368], [1.061, 0.325, 0.508], [8.259, 9.834, 6.771], [0.456, 2.863, 10.133]]}}, "run_times": ["melt and quench on the learned potential PET-MAD-S 1.6 (with VASP's single points, to correct its pressure), 6 runs (100 atoms): 4,828 to 10,140 s each on 4 vCPUs (AMD EPYC).", "r²SCAN+rVV10 relaxation in VASP, 6 runs (100 atoms): 298 to 549 s each on 16 vCPUs (AMD EPYC, Intel Xeon).", "r²SCAN response to a field in VASP, 4 runs (100 atoms): 741 to 1,797 s each on 16 vCPUs (AMD EPYC, Intel Xeon).", "r²SCAN+rVV10 force constants in VASP, 4 runs (100 atoms): 545 to 769 s each on 16 vCPUs (AMD EPYC, Intel Xeon).", "r²SCAN+rVV10 elastic constants in VASP, 6 runs (100 atoms): 871 to 1,146 s each on 16 vCPUs (AMD EPYC, Intel Xeon).", "HSE06 levels in VASP, 4 runs (100 atoms): 164 to 418 s each on 16 vCPUs (AMD EPYC, Intel Xeon).", "r²SCAN optical spectrum in VASP, 4 runs (100 atoms): 680 to 779 s each on 16 vCPUs (AMD EPYC)."]}